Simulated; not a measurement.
{"formula": "Ca6As2PN", "space_group": "P2_1/c", "property": "spin–orbit splittings at the band edges", "method": {"name": "r²SCAN with spin–orbit coupling", "program": "dft", "known_error": "In our tests on 11 semiconductors with no atom heavier than tellurium, r²SCAN's split-off energies were typically 5% under the measured ones (in Carrier and Wei, arXiv:cond-mat/0403409), while its gaps are usually too narrow, and its spin splittings have had only one test against measurement (Sakano et al., arXiv:1205.3005)."}, "notes": ["The bands, and so the gap, were made self-consistent with spin–orbit coupling, with no atom moved.", "The crystal has an inversion, which with time reversal keeps every level twofold, so no band's spins are split.", "The remaining notes are on the crystal's structure and ground state.", "The gap in r²SCAN+rVV10 is typically 20 to 30% too narrow, by our tests."], "values": {"r²SCAN_gap_without_the_coupling_eV": 1.65, "r²SCAN_gap_with_the_coupling_eV": 1.64, "valence_top_at": "Γ", "conduction_bottom_at": "Γ", "valence_spin_splitting_meV": 0, "valence_spin_splitting_coefficient_α_eV_Å": 0, "conduction_spin_splitting_meV": 0, "conduction_spin_splitting_coefficient_α_eV_Å": 0}, "structure": {"cell": {"a": 6.899, "b": 7.251, "c": 12.028, "beta": 124.96}, "sites": [["Ca", "4e", 0.1599, 0.045, 0.2666], ["Ca", "4e", 0.2633, 0.6812, 0.0524], ["Ca", "4e", 0.3799, 0.2117, 0.0576], ["As", "4e", 0.2664, 0.0647, 0.7491], ["P", "2a", 0, 0, 0], ["N", "2d", 0.5, 0, 0.5]], "relaxed_in": "r²SCAN+rVV10", "starting_structure": "a calculated one from the Alexandria database"}, "ground_state": {"method": "r²SCAN+rVV10", "program": "dft", "energy_above_hull_meV_per_atom": 58, "magnetic_order": "none"}, "notes_on_the_results": {"notes": ["Without the coupling, neither edge is a threefold level that lies clear of the other bands, so no split-off energy is given."]}, "run_times": {"this_property": ["r²SCAN single point (20 atoms, 24 k-points): 23 s on 4 vCPUs (AMD EPYC).", "r²SCAN single point (20 atoms, 90 k-points): 13 s on 16 vCPUs (AMD EPYC).", "r²SCAN single point with band energies (20 atoms, 24 k-points, bands at 53 k-points): 14 s on 16 vCPUs (AMD EPYC).", "r²SCAN single point with band energies (20 atoms, 24 k-points, bands at 5 k-points): 11 s on 4 vCPUs (AMD EPYC).", "r²SCAN+SOC single point with band energies (20 atoms, 24 k-points, with a search for the band edges over many further k-points): 29 s on 16 vCPUs (AMD EPYC).", "Together these used 17 vCPU-minutes."]}}